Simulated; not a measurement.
{"formula": "Y2MnIr3P4", "space_group": "P-4m2", "property": "magnetic ground state among collinear orders", "method": {"name": "r²SCAN", "program": "dft", "known_error": "On metals of V to Ni other than oxides and halides in our tests, it told rightly whether a magnet has a net moment or is an antiferromagnet in 82 of 96, made strong magnets' net moments 14% too large on average, and gave moments to 13 of 22 that have no magnetic order. Its competing phases and elements may have used any of our builds. Put on one zero, their energies agreed within 0.13 meV per atom in nine of ten, but about one magnetic run in fifty ended in another state."}, "notes": ["The moments are spins alone, and a site's is that within a sphere whose radius is about 0.4 of its atom's shortest bond.", "A label such as Ir2 counts that element's sites, in the structure's order.", "The values with spin–orbit coupling rest on a further run, with no atom moved and the spins started along c. All the others leave it out.", "Plain r²SCAN's moments in the antiferromagnetic metals that we tested were about right where the measured ones are large, but 1 to 2 μB too high where those are about 2 μB or less. Plain r²SCAN also gives moments, small or large, to many metals that have no magnetic order."], "caution": "Some of these results are doubtful; see the notes after them.", "structure": {"cell": {"a": 4.128, "c": 9.534}, "sites": [["Y", "2g", 0, 0.5, 0.2607], ["Mn", "1a", 0, 0, 0], ["Ir", "1b", 0.5, 0.5, 0], ["Ir", "2g", 0, 0.5, 0.6128], ["P", "1c", 0.5, 0.5, 0.5], ["P", "1d", 0, 0, 0.5], ["P", "2g", 0, 0.5, 0.8613]], "relaxed_in": "r²SCAN", "starting_structure": "a calculated one from the Alexandria database"}, "values": {"magnetic_order": "antiferromagnetic", "kind_of_order_is_decided_in_this_method": true, "net_moment_μB_per_formula_unit": 0.0, "site_moments_μB": {"Mn": [3.38, -3.38], "Ir2": [0.03, -0.03, 0.0], "P3": [0.05, -0.05, 0.0]}, "with_spin_orbit": {"sizes_of_spin_moments_μB": {"Mn": 3.36}}, "without_it_on_the_same_k_points": {"sizes_of_spin_moments_μB": {"Mn": 3.37}}, "list_of_orders": [{"order": "the ground state's order (spins opposed in 3/4 of the Mn–Mn pairs at 4.13 Å and none at 9.52 Å)", "energy_meV_per_magnetic_atom": -50}, {"order": "spins opposed in half of the Mn–Mn pairs at 4.13 Å and half at 9.52 Å", "energy_meV_per_magnetic_atom": -49}, {"order": "spins opposed in half of the Mn–Mn pairs at 4.13 Å and all at 9.52 Å", "energy_meV_per_magnetic_atom": -39}, {"order": "spins opposed in all of the Mn–Mn pairs at 4.13 Å and none at 9.52 Å", "energy_meV_per_magnetic_atom": -35}, {"order": "parallel spins", "energy_meV_per_magnetic_atom": 0}]}, "ground_state": {"method": "r²SCAN", "program": "dft", "energy_above_hull_meV_per_atom": 75}, "notes_on_the_results": {"notes": ["By their coarse meshes of k-points, the list's energies can be several meV off.", "Spins are opposed in 3/4 of the Mn–Mn pairs at 4.13 Å and in half at 5.84 Å. The spins form (210) layers 1.8 Å apart, two up and two down.", "This is the lowest state found from eight collinear starts. The list's distances and energies, per Mn, are from rougher runs with fewer k-points, on the structure relaxed from parallel spins. With the two compared states relaxed and with the full k-points, this state lies 54 meV per Mn below parallel spins. The list leaves out further states, from −30 up.", "By our own fit to the orders' energies, the couplings compete. So a non-collinear order, which this search leaves out, may be lower.", "In its magnetic order, a distortion shifts atoms by up to 0.02 Å, which is averaged out in the structure that is given."]}}